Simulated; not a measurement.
{"formula": "Lu2W3O12", "space_group": "Pbcn", "property": "band gap", "method": {"name": "HSE06, without phonons or spin–orbit coupling, but for the values that name the coupling", "program": "dft"}, "notes": ["The change that spin–orbit coupling makes to the gap is from HSE06 made self-consistent with it.", "HSE06's band edges weren't searched for again with the coupling, so its gap with that may really be narrower.", "Coordinates of k are in the reciprocal axes of the conventional cell."], "caution": "The crystal's structure or ground state is in some doubt; see the notes after the results.", "structure": {"cell": {"a": 13.833, "b": 9.913, "c": 10.015}, "sites": [["Lu", "8d", 0.1181, 0.2493, 0.0328], ["W", "4c", 0, 0.9743, 0.25], ["W", "8d", 0.1435, 0.3927, 0.3839], ["O", "8d", 0.0312, 0.3206, 0.4302], ["O", "8d", 0.0616, 0.1285, 0.8672], ["O", "8d", 0.0851, 0.0783, 0.1664], ["O", "8d", 0.1396, 0.4305, 0.9112], ["O", "8d", 0.1645, 0.3607, 0.212], ["O", "8d", 0.237, 0.3201, 0.4818]], "relaxed_in": "r²SCAN", "starting_structure": "a calculated one from the Materials Project"}, "values": {"band_gap_eV": 6.23, "gap_type": "indirect", "valence_top_at": "Γ", "conduction_bottom_at": "zone-boundary point k = (0, 0.5, 0)", "least_direct_gap_eV": 6.29, "least_direct_gap_at": "zone-boundary point k = (0, 0.5, 0)", "band_gap_with_spin_orbit_eV": 6.21, "least_direct_gap_with_spin_orbit_eV": 6.27}, "ground_state": {"method": "r²SCAN", "program": "dft", "energy_above_hull_meV_per_atom": 0, "band_gap_eV": 5.12, "band_gap_with_spin_orbit_eV": 4.89, "magnetic_order": "none"}, "notes_on_the_results": {"notes": ["The remaining notes are on the crystal's structure and ground state.", "The ground state's band edges weren't searched for again with spin–orbit coupling, so its gap with that may be too wide."], "on_the_method": {"known_error": "In our tests on 35 oxides of early transition metals to which it gave over 4 eV, HSE06's gap was always wider than the measured one, mostly an edge of absorption, by 1.0 eV on average."}}, "run_times": {"this_property": ["HSE06 single point with band energies, 2 runs (68 atoms, 4 k-points): 53 s (bands at 2 k-points) and 1.9 min (bands at 3 k-points) on 32 vCPUs.", "HSE06+SOC single point with band energies (68 atoms, 4 k-points, bands at 2 k-points): 5.7 min on 32 vCPUs (AMD EPYC).", "Together these used 4.5 vCPU-hours."]}}